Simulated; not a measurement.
{"formula": "Li4MgGe2S7", "space_group": "Cc", "property": "electric field gradients and quadrupole couplings", "method": {"name": "r²SCAN", "program": "dft", "known_error": "In our tests on 74 crystals, 83 quadrupole couplings of various elements lay typically 10% from the measured ones, and within 25% four times in five, though small ones can be far off."}, "notes": ["The gradients are for atoms at rest. Vzz is the tensor's principal value of largest size. A coupling is the size of eQVzz/h, for the isotope's tabulated quadrupole moment Q (Stone, IAEA, INDC(NDS)-0833, 2021). A site's number counts its element's sites in the structure's order.", "The remaining notes are on the crystal's structure and ground state.", "The gap in r²SCAN is typically 20 to 30% too narrow, by our tests."], "values": {"sites": {"Li1": {"Vzz_1e21_V_per_m2": 0.065, "asymmetry": 0.47, "isotope": "7Li", "quadrupole_coupling_size_MHz": 0.063, "highest_NQR_line_MHz": 0.032}, "Li2": {"Vzz_1e21_V_per_m2": 0.066, "asymmetry": 0.74, "isotope": "7Li", "quadrupole_coupling_size_MHz": 0.064, "highest_NQR_line_MHz": 0.035}, "Li3": {"Vzz_1e21_V_per_m2": 0.06, "asymmetry": 0.61, "isotope": "7Li", "quadrupole_coupling_size_MHz": 0.058, "highest_NQR_line_MHz": 0.031}, "Li4": {"Vzz_1e21_V_per_m2": -0.035, "asymmetry": 0.17, "isotope": "7Li", "quadrupole_coupling_size_MHz": 0.034, "highest_NQR_line_MHz": 0.017}, "Mg": {"Vzz_1e21_V_per_m2": 0.54, "asymmetry": 0.25, "Vzz_axis": "at 72° to its shortest bond (to S)", "isotope": "25Mg", "quadrupole_coupling_size_MHz": 2.62, "highest_NQR_line_MHz": 0.776}, "Ge1": {"Vzz_1e21_V_per_m2": 6.46, "asymmetry": 0.72, "isotope": "73Ge", "quadrupole_coupling_size_MHz": 30.6, "highest_NQR_line_MHz": 4.88}, "Ge2": {"Vzz_1e21_V_per_m2": 6.43, "asymmetry": 0.7, "isotope": "73Ge", "quadrupole_coupling_size_MHz": 30.5, "highest_NQR_line_MHz": 4.87}, "S1": {"Vzz_1e21_V_per_m2": -14.9, "asymmetry": 0.74, "isotope": "33S", "quadrupole_coupling_size_MHz": 25.0, "highest_NQR_line_MHz": 13.6}, "S2": {"Vzz_1e21_V_per_m2": 17.3, "asymmetry": 0.02, "isotope": "33S", "quadrupole_coupling_size_MHz": 29.0, "highest_NQR_line_MHz": 14.5}, "S3": {"Vzz_1e21_V_per_m2": 15.6, "asymmetry": 0.3, "isotope": "33S", "quadrupole_coupling_size_MHz": 26.1, "highest_NQR_line_MHz": 13.3}, "S4": {"Vzz_1e21_V_per_m2": 15.2, "asymmetry": 0.25, "isotope": "33S", "quadrupole_coupling_size_MHz": 25.4, "highest_NQR_line_MHz": 12.8}, "S5": {"Vzz_1e21_V_per_m2": 15.1, "asymmetry": 0.23, "isotope": "33S", "quadrupole_coupling_size_MHz": 25.3, "highest_NQR_line_MHz": 12.8}, "S6": {"Vzz_1e21_V_per_m2": 15.0, "asymmetry": 0.3, "isotope": "33S", "quadrupole_coupling_size_MHz": 25.2, "highest_NQR_line_MHz": 12.8}, "S7": {"Vzz_1e21_V_per_m2": 17.0, "asymmetry": 0.03, "isotope": "33S", "quadrupole_coupling_size_MHz": 28.5, "highest_NQR_line_MHz": 14.2}}}, "structure": {"cell": {"a": 16.782, "b": 6.806, "c": 10.123, "beta": 93.76}, "sites": [["Li", "4a", 0, 0.1635, 0], ["Li", "4a", 0.0659, 0.3153, 0.3617], ["Li", "4a", 0.2109, 0.3316, 0.0769], ["Li", "4a", 0.3545, 0.3285, 0.7753], ["Mg", "4a", 0.2815, 0.1378, 0.4216], ["Ge", "4a", 0.1402, 0.1622, 0.703], ["Ge", "4a", 0.4273, 0.1763, 0.1341], ["S", "4a", 0.036, 0.3317, 0.786], ["S", "4a", 0.107, 0.1436, 0.1698], ["S", "4a", 0.1762, 0.3264, 0.5274], ["S", "4a", 0.2363, 0.1948, 0.8629], ["S", "4a", 0.3288, 0.3228, 0.2313], ["S", "4a", 0.3961, 0.1332, 0.5888], ["S", "4a", 0.4551, 0.3344, 0.9571]], "relaxed_in": "r²SCAN", "starting_structure": "a guess, made by putting other elements into another crystal's structure, and relaxing or resizing it with learned potentials"}, "ground_state": {"method": "r²SCAN", "program": "dft", "energy_above_hull_meV_per_atom": 0, "magnetic_order": "none"}, "run_times": {"this_property": ["r²SCAN single point with electric field gradients (28 atoms, 72 k-points): 20 s on 16 vCPUs (Intel Xeon)."]}}